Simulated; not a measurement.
{"formula": "C10H14CdN4O4", "space_group": "P-1", "property": "electronic permittivity and Born charges", "method": {"name": "HSE06 perturbation theory, with the ions held, on the structure from r²SCAN+rVV10", "program": "dft", "known_error": "In our tests of HSE06 on 19 crystals without moments, the electronic permittivity was typically 2% from the measured one, and at worst 35% too low, but no tested crystal was molecular or hydrogen-bonded."}, "notes": ["The indices and the reflectance, at normal incidence, hold well below the gap and above the vibrations, and the polarisability is by Clausius and Mossotti's relation. A single permittivity is a mean over directions, and the single index and the reflectance follow from the mean electronic permittivity. The principal indices are listed lowest first, and the birefringence is their spread.", "Tensors have x along a and y in the plane of a and b, and a Born tensor is that of the atom at its site's listed position, with a row for each direction of the field. An element's sites are numbered in the structure's order.", "The structure's stability wasn't tested in HSE06.", "The remaining notes are on the crystal's structure and ground state.", "The gap in r²SCAN+rVV10 is typically 20 to 30% too narrow, by our tests."], "values": {"electronic_permittivity": 2.55, "refractive_index": 1.6, "principal_refractive_indices": [1.474, 1.651, 1.658], "birefringence": 0.184, "reflectance_below_the_gap": 0.053, "electronic_polarisability_Å3_per_formula_unit": 25.0, "electronic_permittivity_tensor": [[2.67, 0.15, -0.12], [0.15, 2.46, 0.24], [-0.12, 0.24, 2.51]], "born_charges_e": [{"site": "Cd", "mean": 2.51, "tensor": [[2.85, 0.12, -0.09], [0.24, 2.47, 0.18], [0.17, 0.16, 2.22]]}, {"site": "C1", "mean": -0.31, "tensor": [[-0.42, -0.09, 0.01], [-0.11, -0.26, 0.12], [0.01, 0.13, -0.25]]}, {"site": "C2", "mean": 0.17, "tensor": [[0.12, 0.34, 0.03], [0.09, 0.33, 0.29], [-0.1, 0.12, 0.07]]}, {"site": "C3", "mean": 0.11, "tensor": [[0.08, -0.21, -0.36], [-0.06, -0.03, 0.02], [-0.2, 0.2, 0.28]]}, {"site": "C4", "mean": -0.2, "tensor": [[-0.11, 0, 0.21], [0, -0.01, -0.17], [0.13, -0.1, -0.47]]}, {"site": "C5", "mean": 1.74, "tensor": [[2.65, 0.66, 0.51], [0.49, 0.73, 0.73], [0.08, 0.71, 1.83]]}, {"site": "O1", "mean": -1.47, "tensor": [[-2.5, -0.37, 0.3], [-0.39, -0.83, -0.06], [0.14, -0.09, -1.07]]}, {"site": "O2", "mean": -1.6, "tensor": [[-1.75, -0.23, -0.76], [-0.09, -1.25, -0.59], [-0.26, -0.59, -1.78]]}, {"site": "N1", "mean": -0.57, "tensor": [[-0.23, -0.17, -0.24], [-0.16, -0.98, -0.4], [-0.26, -0.39, -0.48]]}, {"site": "N2", "mean": -0.51, "tensor": [[-0.51, 0.4, 0.52], [0.48, -0.21, -0.28], [0.58, -0.28, -0.81]]}, {"site": "H1", "mean": 0.14, "tensor": [[0.17, -0.01, 0.05], [-0.02, 0.11, -0.12], [0.05, -0.15, 0.14]]}, {"site": "H2", "mean": 0.14, "tensor": [[0.1, -0.08, 0.08], [-0.03, 0.16, 0], [0.07, 0.02, 0.16]]}, {"site": "H3", "mean": 0.08, "tensor": [[0.03, 0, 0.03], [0, 0.11, -0.01], [0.08, -0.04, 0.09]]}, {"site": "H4", "mean": 0.22, "tensor": [[0.23, 0.04, 0.04], [0.05, 0.28, -0.06], [0.03, -0.06, 0.16]]}, {"site": "H5", "mean": 0.7, "tensor": [[0.57, -0.36, -0.37], [-0.4, 0.64, 0.38], [-0.45, 0.42, 0.9]]}, {"site": "H6", "mean": 0.03, "tensor": [[0.06, -0.06, 0.03], [-0.06, -0.08, -0.03], [0.06, -0.12, 0.11]]}, {"site": "H7", "mean": 0.05, "tensor": [[0.06, 0.08, -0.01], [0.1, 0.06, 0.1], [-0.03, 0.14, 0.02]]}]}, "structure": {"cell": {"a": 5.13, "b": 7.584, "c": 8.948, "alpha": 67.68, "beta": 89.49, "gamma": 73.84}, "sites": [["Cd", "1a", 0, 0, 0], ["C", "2i", -0.0058, 0.6474, 0.6953], ["C", "2i", 0.0896, 0.7784, 0.7394], ["C", "2i", 0.2041, 0.3964, 0.2026], ["C", "2i", 0.4417, 0.7821, 0.3828], ["C", "2i", 0.4262, 0.1933, 0.7724], ["O", "2i", 0.1981, 0.1615, 0.7783], ["O", "2i", 0.4507, 0.7899, 0.1129], ["N", "2i", 0.041, 0.1883, 0.1397], ["N", "2i", 0.2195, 0.2948, 0.1069], ["H", "2i", 0.058, 0.5924, 0.6022], ["H", "2i", 0.2404, 0.8531, 0.6898], ["H", "2i", 0.2346, 0.7749, 0.3703], ["H", "2i", 0.328, 0.4944, 0.19], ["H", "2i", 0.3488, 0.2807, 0.0192], ["H", "2i", 0.4406, 0.9055, 0.4175], ["H", "2i", 0.4333, 0.354, 0.5199]], "relaxed_in": "r²SCAN+rVV10", "starting_structure": "a measured one from the Crystallography Open Database"}, "ground_state": {"method": "r²SCAN+rVV10", "program": "dft", "energy_above_hull_meV_per_atom": 172, "magnetic_order": "none"}, "notes_on_the_results": {"notes": ["The remaining notes are on the crystal's structure and ground state.", "Its volume ends 8% smaller than in the measured structure from which it began. The calculation leaves out thermal and zero-point expansion."]}, "run_times": {"this_property": ["HSE06 single point (33 atoms, 12 k-points): 11 s on 16 vCPUs (Intel Xeon).", "HSE06 DFPT permittivity and Born charges with their ground state (33 atoms, 12 k-points, further k-points of its own for the field's response): 84 s on 16 vCPUs (Intel Xeon).", "Together these used 25 vCPU-minutes."]}}